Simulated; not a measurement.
{"formula": "Y3Cu8Zn", "space_group": "R3m", "property": "electric field gradients and quadrupole couplings", "method": {"name": "r²SCAN", "program": "our DFT code", "known_error": "In our tests on 74 crystals, 83 quadrupole couplings of various elements lay typically 10% from the measured ones, and within 25% four times in five, though small ones can be far off."}, "notes": ["The gradients are for atoms at rest. Vzz is the tensor's principal value of largest size. A coupling is the size of eQVzz/h, for the isotope's tabulated quadrupole moment Q (Stone, IAEA, INDC(NDS)-0833, 2021). A site's number counts its element's sites in the structure's order."], "caution": "Some of these results are doubtful; see the notes after them.", "values": {"sites": {"Y1": {"Vzz_1e21_V_per_m2": 2.32, "asymmetry": 0.0}, "Y2": {"Vzz_1e21_V_per_m2": -1.24, "asymmetry": 0.0}, "Y3": {"Vzz_1e21_V_per_m2": null}, "Cu1": {"Vzz_1e21_V_per_m2": -3.89, "asymmetry": 0.0, "Vzz_axis": "along c", "isotope": "63Cu", "quadrupole_coupling_size_MHz": 20.7, "highest_NQR_line_MHz": 10.3}, "Cu2": {"Vzz_1e21_V_per_m2": -3.05, "asymmetry": 0.0, "Vzz_axis": "along c", "isotope": "63Cu", "quadrupole_coupling_size_MHz": 16.2, "highest_NQR_line_MHz": 8.1}, "Cu3": {"Vzz_1e21_V_per_m2": -2.75, "asymmetry": 0.55, "Vzz_axis": "at 36° to its shortest bond (to Cu)", "isotope": "63Cu", "quadrupole_coupling_size_MHz": 14.6, "highest_NQR_line_MHz": 7.67}, "Cu4": {"Vzz_1e21_V_per_m2": -4.4, "asymmetry": 0.11, "Vzz_axis": "at 35° to its shortest bond (to Cu)", "isotope": "63Cu", "quadrupole_coupling_size_MHz": 23.4, "highest_NQR_line_MHz": 11.7}, "Zn": {"Vzz_1e21_V_per_m2": -0.24, "asymmetry": 0.0, "isotope": "67Zn", "quadrupole_coupling_size_MHz": 0.697, "highest_NQR_line_MHz": 0.209}}}, "structure": {"cell": {"a": 5.097, "c": 25.203}, "sites": [["Y", "3a", 0, 0, 0], ["Y", "3a", 0, 0, 0.1276], ["Y", "3a", 0, 0, 0.5171], ["Cu", "3a", 0, 0, 0.3185], ["Cu", "3a", 0, 0, 0.8209], ["Cu", "9b", 0.1673, 0.8327, 0.4014], ["Cu", "9b", 0.1704, 0.8296, 0.9039], ["Zn", "3a", 0, 0, 0.6386]], "relaxed_in": "r²SCAN", "starting_structure": "a calculated one from the Alexandria database"}, "ground_state": {"method": "r²SCAN", "program": "our DFT code", "energy_above_hull_meV_per_atom": 72, "magnetic_order": "none"}, "repeats": [{"of": "a calculation of field gradients", "report": ["Where the record gives no value, any figure that this repeat has for it isn't a value either.", "Electric field gradients at Cu, by VASP in r²SCAN, for the crystal at rest. Vzz is the tensor's principal value of largest size, in 10²¹ V/m², and η its asymmetry. C_Q is the size of eQVzz/h, for ⁶³Cu, which has spin 3/2 and Q = −220 mb. Every atom is held where it was in our DFT code's calculation of the field gradients.", "Cu1: Vzz = −3.87 along c and η = 0, so ⁶³Cu has C_Q = 20.6 MHz and its NQR line at 10.3 MHz.", "Cu2: Vzz = −2.99 along c and η = 0, so ⁶³Cu has C_Q = 15.9 MHz and its NQR line at 7.94 MHz.", "Cu3: Vzz = −2.72 at 36° to its shortest bond (to Cu) and η = 0.51, so ⁶³Cu has C_Q = 14.4 MHz and its NQR line at 7.52 MHz.", "Cu4: Vzz = −4.35 at 35° to its shortest bond (to Cu) and η = 0.12, so ⁶³Cu has C_Q = 23.1 MHz and its NQR line at 11.6 MHz.", "Of these sites Cu4 counts, since its gradient is the largest.", "Vzz at other sites: Y1 +2.20, Y2 −1.21, Y3 −0.31, Zn −0.19. Vzz at Y3 is unsure, since it changes much with the k-points.", "In our tests in r²SCAN, gradients of over 10²¹ V/m² differed between the two codes by 2.5% in the median, and by 14% or more at one site in ten.", "The number of sites follows from the structure, which the repeat holds, so it isn't checked."]}], "notes_on_the_results": {"notes": ["In 10²¹ V/m², Vzz comes out as −0.29 (asymmetry 0.00) at Y3. That isn't given as a value, since it changes much with the k-points.", "By Löwdin's projections, Cu1's d orbitals hold 9.75 electrons, and dxy + dx²−y² − (dxz + dyz)/2 − dz² is −0.01, with z along the axis of Vzz; Cu2's d orbitals hold 9.71 electrons, and dxy + dx²−y² − (dxz + dyz)/2 − dz² is −0.01, with z along the axis of Vzz; Cu4's d orbitals hold 9.73 electrons, and dxy + dx²−y² − (dxz + dyz)/2 − dz² is −0.01, with z along the axis of Vzz. These counts move charge from anions to cations, so they compare only between sites with like neighbours, and to about 0.03 electron. A positive imbalance makes Vzz more positive, but uneven p orbitals, which aren't counted, often outweigh it.", "At Y1, Y2 and Zn, a coarser mesh of k-points may change the gradient by up to a quarter, or by 0.04 × 10²¹ V/m² where it is small."]}, "run_times": {"this_property": ["Our DFT code, r²SCAN single point with electric field gradients (12 atoms, 1,323 k-points): 20 s on 16 vCPUs (AMD EPYC).", "Our DFT code, r²SCAN single point with electric field gradients (12 atoms, 500 k-points): 42 s on 4 vCPUs (AMD EPYC).", "Our DFT code, r²SCAN single point (12 atoms, 500 k-points): 53 s on 4 vCPUs (AMD EPYC).", "Together these used 12 vCPU-minutes."]}}